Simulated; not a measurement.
{"formula": "Ca4Cu3Zn2P5", "space_group": "P6_3/mmc", "property": "Seebeck coefficient against doping and temperature", "of": {"carriers": "holes"}, "method": {"name": "Boltzmann equation at a constant relaxation time, on HSE06's bands with spin–orbit coupling, as our own script fitted them to its levels and r²SCAN's", "program": "The DFT code and BoltzTraP2 26.3.1", "known_error": "In our tests on five undoped semimetals at 300 K, it had the wrong sign in two, and missed the measured coefficients by 8 to 79 μV/K, while it gave another, Fe₂VAl, a false gap of about 1 eV. In later tests with the DFT code on ScAs and WSi₂, whose bands overlap by over 1 eV, it had the right signs, and missed their small coefficients by up to 7 μV/K. In our tests on 16 doped crystals with gaps under 1 eV in r²SCAN, it missed 66 measured coefficients by 20 μV/K in the median, and nine in ten by under 70. Our checks add no k-points between the lines that a note describes, so a value can occasionally be off by several times what they show, above all where many bands cross near an edge, as in a supercell."}, "notes": ["The undoped values hang on the gap, and the coefficient above all on the assumption that electrons and holes have the same relaxation time. At 300 K they hold only for a perfect crystal, since a real one's defects can outnumber so few carriers.", "Each mass is that of one parabolic band with as many holes and the same conductivity or Seebeck coefficient. Those are of the holes alone, and count the undoped crystal's own among them.", "While one sign of carrier conducts, the coefficient depends on how the relaxation time changes with energy, and not on its length. The second set of values has scattering in proportion to the density of states, which in doped crystals missed measurements by more, nearly always falling short, and sometimes had the wrong sign.", "The highest power factor is sought among the dopings of 10¹⁷ to 10²¹ per cm³ that give the coefficient the carriers' own sign, and leave the Fermi level within 0.5 eV of the gap.", "Doping only moves the Fermi level in the static crystal's bands, which is crude at 10²¹ per cm³. Phonon drag and polarons are left out, and whether the crystal can be so doped or so heated isn't calculated."], "caution": "Some of these results are doubtful; see the notes after them.", "values": {"net_doping_per_cm3": [1e+18, 1e+19, 1e+20, 1e+21], "seebeck_coefficient_microvolt_per_K": {"300 K": [425, 232, 59, null], "600 K": [460, 296, 106, null], "900 K": [215, 300, 147, null]}, "seebeck_coefficient_with_scattering_by_density_of_states_microvolt_per_K": {"300 K": [377, 201, 53, null], "600 K": [461, 275, 86, null], "900 K": [365, 297, 111, null]}, "seebeck_coefficient_by_axis_microvolt_per_K": {"a": {"300 K": [426, 233, 59, null], "600 K": [464, 297, 106, null], "900 K": [242, 305, 147, null]}, "c": {"300 K": [null, null, null, null], "600 K": [null, null, null, null], "900 K": [null, null, null, null]}}, "conductivity_over_relaxation_time_1e18_per_ohm_m_s": {"300 K": [0.095, 0.95, 9.4, null], "600 K": [0.1, 0.94, 9.0, null], "900 K": [0.43, 1.0, 8.6, null]}, "conductivity_over_relaxation_time_by_axis_1e18_per_ohm_m_s": {"a": {"300 K": [0.14, 1.4, 14, null], "600 K": [0.15, 1.4, 14, null], "900 K": [0.62, 1.5, 13, null]}, "c": {"300 K": [null, null, null, null], "600 K": [null, null, null, null], "900 K": [null, null, null, null]}}, "undoped_seebeck_coefficient_microvolt_per_K": {"300 K": 508, "600 K": 263, "900 K": 174}, "undoped_seebeck_coefficient_with_scattering_by_density_of_states_microvolt_per_K": {"300 K": 958, "600 K": 528, "900 K": 370}, "undoped_seebeck_coefficient_by_axis_microvolt_per_K": {"a": {"300 K": 561, "600 K": 304, "900 K": 206}, "c": {"300 K": null, "600 K": null, "900 K": null}}, "undoped_conductivity_over_relaxation_time_1e18_per_ohm_m_s": {"300 K": 4.3e-05, "600 K": 0.034, "900 K": 0.39}, "undoped_conductivity_over_relaxation_time_by_axis_1e18_per_ohm_m_s": {"a": {"300 K": 6.1e-05, "600 K": 0.049, "900 K": 0.56}, "c": {"300 K": null, "600 K": null, "900 K": null}}, "undoped_carriers_of_each_sign_per_cm3": {"300 K": 340000000000000.0, "600 K": 2.7e+17, "900 K": 3.3e+18}, "fermi_level_below_the_valence_band_top_eV": {"300 K": [-0.06, 0.01, 0.14, null], "600 K": [-0.17, -0.05, 0.14, null], "900 K": [-0.2, -0.11, 0.11, null]}, "conductivity_mass_in_electron_masses": {"300 K": [0.3, 0.3, 0.3, null], "600 K": [0.3, 0.3, 0.31, null], "900 K": [0.31, 0.31, 0.33, null]}, "seebeck_mass_in_electron_masses": {"300 K": [0.59, 0.59, 0.43, null], "600 K": [0.5, 0.49, 0.42, null], "900 K": [0.46, 0.46, 0.43, null]}, "highest_power_factor_over_relaxation_time_1e10_W_per_m_K2_s": {"300 K": 6.0, "600 K": 12, "900 K": 19}, "doping_at_that_power_factor_per_cm3": {"300 K": 3e+19, "600 K": 5e+19, "900 K": 8e+19}, "seebeck_coefficient_at_that_power_factor_microvolt_per_K": {"300 K": 156, "600 K": 167, "900 K": 161}, "gap_of_these_bands_eV": 0.59}, "structure": {"cell": {"a": 4.013, "c": 37.248}, "sites": [["Ca", "4e", 0, 0, 0.0914], ["Ca", "4e", 0, 0, 0.1971], ["Cu", "2c", "1/3", "2/3", 0.25], ["Cu", "4f", "1/3", "2/3", 0.6438], ["Zn", "4f", "1/3", "2/3", 0.0244], ["P", "2d", "1/3", "2/3", 0.75], ["P", "4f", "1/3", "2/3", 0.1442], ["P", "4f", "1/3", "2/3", 0.5432]], "relaxed_in": "r²SCAN", "starting_structure": "a measured one from the Crystallography Open Database"}, "ground_state": {"method": "r²SCAN", "program": "dft", "energy_above_hull_meV_per_atom": 0, "magnetic_order": "none"}, "notes_on_the_results": {"notes": ["The bands are r²SCAN's, corrected by a fit to HSE06's own levels at 34 k-points. Near the edges the fit misses a point that is left out of it by about 4 meV, on average.", "The bands have a gap of 0.59 eV, against a gap of 0.09 eV in r²SCAN with spin–orbit coupling. HSE06 was made self-consistent on a thin k-mesh, which can widen a narrow gap by about 0.05 eV.", "The sums count the calculated bands' states within 1.2 eV of the band edges, with BoltzTraP2's limit on the Fermi function's argument (fd._FD_XMAX) set to 60. For the second set, our script finds the mean squared velocity at each energy in bins of 0.005 meV, on up to eight randomly shifted k-meshes.", "BoltzTraP2 interpolated the bands from 300 k-points that symmetry leaves distinct, and misses further points near the edges by about 3 meV. The crystal's lattice planes lie up to 37.2 Å apart, so each k-point near a band edge was put on a line of 16 across the zone, at right angles to those planes. As a check, the sums were repeated with lines of half as many, and with a Fourier series that is smoother from one line to the next, each time with other random shifts. That changes the given tables of Seebeck coefficients and conductivities by 5% or less, with a coefficient's size taken as at least 86 μV/K and at most 500. Any that it changes by over 5%, or doesn't give, is null, as is an axis's coefficient wherever its conductivity is. So is any mass or power factor that rests on one, or itself changes by over 10%, or whose best doping isn't settled. The values along an axis are null wherever it conducts under 2% as well as the best, since the fit's errors of a few meV can exceed the bands' own dispersion along it.", "The undoped crystal's own electrons and holes change the coefficient by 10 μV/K or more up to 10¹⁸ per cm³ at 600 K and up to 10¹⁹ at 900 K, and the second set's often at heavier doping and lower temperature too. Those values hang on the gap, and on giving electrons and holes the same relaxation time.", "A Seebeck coefficient is also null where the Fermi level would lie over 0.5 eV beyond the gap, which wasn't calculated.", "The values without an axis are for grains of all orientations side by side. It can conduct under 5% as well along c as it does at best, so the coefficient there is of little use, and a few carriers of the other sign can set it.", "The remaining notes are on the crystal's structure and ground state.", "In r²SCAN, a gap as narrow as this crystal's is often half the real one, or less."]}, "run_times": {"this_property": ["r²SCAN+SOC single point with band energies, 7 runs (28 atoms, 49 k-points): from 13 s (bands at 4 k-points) to 2.3 min (bands at 53 k-points) on 16 vCPUs, summing to 5.5 min.", "Gaussian-process model of a hybrid's correction to the bands, 3 runs: 1 s each on 4 vCPUs (Intel Xeon), summing to 3 s.", "HSE06+SOC single point with band energies, 5 runs (28 atoms, 16 k-points, bands at 6 k-points, light settings): 4.0 to 14 min each on 16 vCPUs (Intel Xeon), summing to 42 min.", "r²SCAN+SOC single point with band energies, 5 runs (28 atoms, 49 k-points, bands at 46 k-points): 87 s to 3.7 min each on 16 vCPUs (Intel Xeon), summing to 14 min.", "BoltzTraP2, band interpolation and Boltzmann transport, 3 runs (28 atoms, 20 bands): from 17 s (168 irreducible k-points) to 94 s (300 irreducible k-points) on 4 vCPUs (Intel Xeon), summing to 3.2 min.", "Together these used 17 vCPU-hours."]}}